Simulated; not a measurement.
{"formula": "TlAlMo2O8", "space_group": "P-3m1", "property": "shifts of the vibrations at Γ with pressure", "method": {"name": "harmonic modes at Γ, from force constants by perturbation theory in r²SCAN, in cells with 2% less and more volume, with the shape and atoms relaxed", "program": "The DFT code, with our own scripts for the modes and their slopes", "known_error": "In our tests on 14 insulators without moments, half of 62 measured slopes, all under 10 cm⁻¹ per GPa, were met within 0.4, and nine in ten within 1.1."}, "notes": ["A Grüneisen parameter is −d ln ν/d ln V, and a slope is that times the frequency over the bulk modulus, both at zero pressure and 0 K.", "A line whose frequency is imaginary or zero is given no shift.", "Under 50 cm⁻¹ neither a Grüneisen parameter nor a slope counts as a value, since a small error in the forces can change them much.", "In our tests, two codes' Grüneisen parameters differed by up to 0.15 for lines above 170 cm⁻¹, and mostly by up to 0.4 for those from 90 to 150, and none under 90 was compared. For a line near 90 cm⁻¹ that pressure softens fast, they were −5.9 and −4.4.", "Polar modes are taken at their transverse frequencies.", "A negative frequency is an imaginary one.", "The vibrations are calculated without spin–orbit coupling, which can shift them with such heavy atoms.", "The remaining notes are on the crystal's structure and ground state.", "In a wide-gap oxide of Ti, V, Nb, Ta, Mo or W, the gap in r²SCAN is typically 0 to 15% below the measured edge of absorption, by our tests."], "caution": "Some of these results are doubtful; see the notes after them.", "values": {"highest_mode_slope_cm-1_per_GPa": 6.9, "highest_mode_gruneisen_parameter": 0.24, "least_gruneisen_parameter_of_modes_from_50_cm-1": -0.5, "modes": [{"frequency_cm-1": -22, "symmetry": "A2g", "allowed_in": "neither Raman nor infrared", "gruneisen_parameter": null, "slope_cm-1_per_GPa": null, "kinetic_energy_and_motion": "O 100%"}, {"frequency_cm-1": 39, "symmetry": "Eu", "allowed_in": "infrared", "gruneisen_parameter": null, "slope_cm-1_per_GPa": null, "kinetic_energy_and_motion": "Tl 62%, Mo 19%, O 16%"}, {"frequency_cm-1": 49, "symmetry": "Eg", "allowed_in": "Raman", "gruneisen_parameter": null, "slope_cm-1_per_GPa": null, "kinetic_energy_and_motion": "O 76%, Mo 24%"}, {"frequency_cm-1": 66, "symmetry": "A2u", "allowed_in": "infrared", "gruneisen_parameter": 6.1, "slope_cm-1_per_GPa": 11.5, "kinetic_energy_and_motion": "Tl 63%, Mo 20%, O 16%"}, {"frequency_cm-1": 160, "symmetry": "Eg", "allowed_in": "Raman", "gruneisen_parameter": 1.3, "slope_cm-1_per_GPa": 6.1, "kinetic_energy_and_motion": "O 68%, Mo 32%"}, {"frequency_cm-1": 163, "symmetry": "Eu", "allowed_in": "infrared", "gruneisen_parameter": 0.8, "slope_cm-1_per_GPa": 3.6, "kinetic_energy_and_motion": "O 98%"}, {"frequency_cm-1": 166, "symmetry": "A1g", "allowed_in": "Raman", "gruneisen_parameter": 0.3, "slope_cm-1_per_GPa": 1.6, "kinetic_energy_and_motion": "Mo 78%, O 22%"}, {"frequency_cm-1": 175, "symmetry": "A1u", "allowed_in": "neither Raman nor infrared", "gruneisen_parameter": -0.5, "slope_cm-1_per_GPa": -2.5, "kinetic_energy_and_motion": "O 100%"}, {"frequency_cm-1": 297, "symmetry": "A2u", "allowed_in": "infrared", "gruneisen_parameter": 0.18, "slope_cm-1_per_GPa": 1.5, "kinetic_energy_and_motion": "O 59%, Mo 26%, Al 15%"}, {"frequency_cm-1": 299, "symmetry": "Eu", "allowed_in": "infrared", "gruneisen_parameter": 0.08, "slope_cm-1_per_GPa": 0.7, "kinetic_energy_and_motion": "O 90%"}, {"frequency_cm-1": 345, "symmetry": "Eg", "allowed_in": "Raman", "gruneisen_parameter": 0.0, "slope_cm-1_per_GPa": 0.0, "kinetic_energy_and_motion": "O 76%, Mo 24%"}, {"frequency_cm-1": 349, "symmetry": "Eu", "allowed_in": "infrared", "gruneisen_parameter": -0.12, "slope_cm-1_per_GPa": -1.2, "kinetic_energy_and_motion": "O 68%, Al 22%"}, {"frequency_cm-1": 373, "symmetry": "Eg", "allowed_in": "Raman", "gruneisen_parameter": 0.11, "slope_cm-1_per_GPa": 1.2, "kinetic_energy_and_motion": "O 99%"}, {"frequency_cm-1": 392, "symmetry": "A1g", "allowed_in": "Raman", "gruneisen_parameter": 0.28, "slope_cm-1_per_GPa": 3.1, "kinetic_energy_and_motion": "O 97%"}, {"frequency_cm-1": 424, "symmetry": "Eu", "allowed_in": "infrared", "gruneisen_parameter": 0.45, "slope_cm-1_per_GPa": 5.5, "kinetic_energy_and_motion": "Al 61%, O 22%, Mo 17%"}, {"frequency_cm-1": 463, "symmetry": "A2u", "allowed_in": "infrared", "gruneisen_parameter": 0.11, "slope_cm-1_per_GPa": 1.5, "kinetic_energy_and_motion": "Al 76%, O 23%"}, {"frequency_cm-1": 810, "symmetry": "Eg", "allowed_in": "Raman", "gruneisen_parameter": 0.29, "slope_cm-1_per_GPa": 6.7, "kinetic_energy_and_motion": "O 81%, Mo 19%; stretches Mo–O"}, {"frequency_cm-1": 870, "symmetry": "Eu", "allowed_in": "infrared", "gruneisen_parameter": 0.25, "slope_cm-1_per_GPa": 6.3, "kinetic_energy_and_motion": "O 83%, Mo 16%; stretches Mo–O"}, {"frequency_cm-1": 892, "symmetry": "A2u", "allowed_in": "infrared", "gruneisen_parameter": 0.1, "slope_cm-1_per_GPa": 2.7, "kinetic_energy_and_motion": "O 81%, Mo 19%; stretches Mo–O"}, {"frequency_cm-1": 946, "symmetry": "A1g", "allowed_in": "Raman", "gruneisen_parameter": -0.05, "slope_cm-1_per_GPa": -1.4, "kinetic_energy_and_motion": "O 83%, Mo 17%; stretches Mo–O"}, {"frequency_cm-1": 992, "symmetry": "A2u", "allowed_in": "infrared", "gruneisen_parameter": 0.2, "slope_cm-1_per_GPa": 5.7, "kinetic_energy_and_motion": "O 98%; stretches Mo–O"}, {"frequency_cm-1": 1013, "symmetry": "A1g", "allowed_in": "Raman", "gruneisen_parameter": 0.24, "slope_cm-1_per_GPa": 6.9, "kinetic_energy_and_motion": "O 98%; stretches Mo–O"}], "bulk_modulus_GPa": 35, "percent_change_of_axes_for_1_percent_of_volume": {"a": 0.09, "c": 0.82}}, "structure": {"cell": {"a": 5.566, "c": 7.362}, "sites": [["Tl", "1a", 0, 0, 0], ["Al", "1b", 0, 0, 0.5], ["Mo", "2d", "1/3", "2/3", 0.2738], ["O", "2d", "1/3", "2/3", 0.0397], ["O", "6i", 0.1582, 0.8418, 0.3491]], "relaxed_in": "r²SCAN", "starting_structure": "a calculated one from the Materials Project"}, "ground_state": {"method": "r²SCAN", "program": "dft", "energy_above_hull_meV_per_atom": 0, "magnetic_order": "none"}, "notes_on_the_results": {"notes": ["The lowest frequency is too near zero to tell whether the crystal would distort, since for such a vibration a real one under 32 cm⁻¹ can't be told from an imaginary one.", "Its harmonic spectrum, by frozen waves, has a mode of 22i cm⁻¹ at A, so the crystal may distort at 0 K, and all of this is for the undistorted structure."]}, "run_times": {"this_property": ["r²SCAN relaxation in a fixed cell, 5 runs (12 atoms, 240 k-points): from 8 s (1 step) to 13 s (5 steps) on 16 vCPUs (AMD EPYC), summing to 49 s.", "r²SCAN DFPT Γ-point phonons with their ground state, 3 runs (12 atoms, 48 k-points): 8 to 11 s each on 16 vCPUs (AMD EPYC), summing to 29 s.", "Together these used 21 vCPU-minutes."]}}